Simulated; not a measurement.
{"formula": "YPtSn3", "space_group": "I4mm", "property": "electric field gradients and quadrupole couplings", "method": {"name": "r²SCAN", "program": "dft", "known_error": "These runs use's own PAW data, which differ from the ground state's."}, "notes": ["The gradients are for atoms at rest. Vzz is the tensor's principal value of largest size. A site's number counts its element's sites in the structure's order.", "Spin–orbit coupling is left out, which can move the gradients at and beside Pt and Sn. In our tests it moved some heavy elements' by next to nothing, and Bi's in Bi₂Se₃ by over half.", "We haven't compared a gradient at Pt with measurement, so the known error doesn't cover it.", "The remaining notes are on the crystal's structure and ground state.", "r²SCAN puts grey tin, the reference for Sn, about 0.1 eV per atom too far below white tin, the metal (against the real difference in Mehl et al., arXiv:2010.07168). So a metal's formation energy can be about 0.1 eV too high for each Sn atom, as our fit to measured intermetallics also finds, with a wide scatter. That changes its energy above the hull only where elemental Sn is a competing phase."], "caution": "Some of these results are doubtful; see the notes after them.", "structure": {"cell": {"a": 4.868, "c": 10.713}, "sites": [["Y", "2a", 0, 0, 0], ["Pt", "2a", 0, 0, 0.3096], ["Sn", "2a", 0, 0, 0.5496], ["Sn", "4b", 0, 0.5, 0.2174]], "relaxed_in": "r²SCAN", "starting_structure": "a guess, made by putting other elements into a known structure and scaling its cell"}, "values": {"sites": {"Y": {"Vzz_1e21_V_per_m2": -1.86, "asymmetry": 0.0}, "Pt": {"Vzz_1e21_V_per_m2": -9.27, "asymmetry": 0.0, "Vzz_axis": "along c (towards a neighbouring Sn)"}, "Sn1": {"Vzz_1e21_V_per_m2": -11.8, "asymmetry": 0.0}, "Sn2": {"Vzz_1e21_V_per_m2": 20.8, "asymmetry": 0.48}}}, "ground_state": {"method": "r²SCAN", "program": "dft", "energy_above_hull_meV_per_atom": 268, "magnetic_order": "none"}, "notes_on_the_results": {"notes": ["By Löwdin's projections in the DFT code, Pt's d orbitals hold 9.07 electrons, and dxy + dx²−y² − (dxz + dyz)/2 − dz² is −0.05, with z along the axis of Vzz. These counts move charge from anions to cations, so they compare only between sites with like neighbours, and to about 0.03 electron. A positive imbalance makes Vzz more positive, but uneven p orbitals, which aren't counted, often outweigh it.", "The gradient at Pt is what is left of large parts that cancel.", "At Y, Sn1 and Sn2, a coarser mesh of k-points may change the gradient by up to a quarter, or by 0.04 × 10²¹ V/m² where it is small.", "The remaining notes are on the crystal's structure and ground state.", "The crystal's relaxation moved far from the starting structure."]}, "run_times": {"this_property": ["r²SCAN single point with electric field gradients (5 atoms, 3,200 k-points): 2.5 min on 4 vCPUs (Intel Xeon).", "r²SCAN single point with electric field gradients on a coarser k-mesh as a check (5 atoms, 1,600 k-points): 28 s on 4 vCPUs (Intel Xeon).", "r²SCAN single point (5 atoms, 800 k-points): 22 s on 4 vCPUs (AMD EPYC).", "Together these used 13 vCPU-minutes."]}}